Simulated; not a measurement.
{"formula": "C19H14IN", "space_group": "P-1", "property": "effective masses", "method": {"name": "r²SCAN+rVV10 without spin–orbit coupling or phonons, as the bare bands' conductivity masses, averaged over each edge's carriers at 300 K", "program": "The DFT code and BoltzTraP2 26.3.1"}, "notes": ["A carrier's mass is the harmonic mean over directions.", "The distance to the next band is the least at one k-point, among the states within 0.1 eV of the edge.", "A density-of-states mass gives the effective density of states at 300 K, and can lie under the conductivity mass where a band isn't parabolic.", "Values are capped at 50 mₑ. A heavier mass is only rough, and the interpolation's noise can make it far too light.", "Coordinates of k are in the reciprocal axes of the conventional cell.", "The remaining notes are on the crystal's structure and ground state.", "In a crystal of molecules, the gap in r²SCAN+rVV10 was typically 35 to 45% narrower than by G₀W₀ in our tests."], "values": {"electron_mass_mₑ": 10, "electron_masses_by_direction_mₑ": {"at 10° from c": 4.7, "at 18° from the normal to the ac plane": 15, "normal to the bc plane": "over 50"}, "electron_density_of_states_mass_mₑ": 8.4, "effective_density_of_conduction_states_at_300_K_per_cm3": 6.1e+20, "conduction_bottom_at": "near k = (0.25, 0.45, −0.04)", "distance_to_the_next_conduction_band_eV": 0.11, "hole_mass_mₑ": 5.7, "hole_masses_by_direction_mₑ": {"along c": 2.3, "at 14° from the normal to the bc plane": 12, "normal to the ac plane": "over 50"}, "hole_density_of_states_mass_mₑ": 6.5, "effective_density_of_valence_states_at_300_K_per_cm3": 4.1e+20, "valence_top_at": "zone-boundary point k = (0, 0.5, 0)", "distance_to_the_next_valence_band_eV": 0.18}, "structure": {"cell": {"a": 9.258, "b": 9.5, "c": 10.217, "alpha": 111.69, "beta": 115.79, "gamma": 93.29}, "sites": [["C", "2i", 0.0131, 0.227, 0.2901], ["C", "2i", 0.0525, 0.204, 0.8207], ["C", "2i", 0.049, 0.5415, 0.7427], ["C", "2i", 0.0406, 0.3452, 0.2489], ["C", "2i", 0.0818, 0.7507, 0.1597], ["C", "2i", 0.1038, 0.7798, 0.6594], ["C", "2i", 0.1137, 0.3094, 0.7807], ["C", "2i", 0.0999, 0.6188, 0.1858], ["C", "2i", 0.1721, 0.5485, 0.6961], ["C", "2i", 0.1945, 0.6694, 0.6532], ["C", "2i", 0.2419, 0.3182, 0.7406], ["C", "2i", 0.2669, 0.4337, 0.6975], ["C", "2i", 0.3319, 0.0815, 0.6187], ["C", "2i", 0.3433, 0.2041, 0.7539], ["C", "2i", 0.3363, 0.1054, 0.1847], ["C", "2i", 0.4344, 0.9806, 0.6373], ["C", "2i", 0.4416, 0.879, 0.0745], ["C", "2i", 0.4565, 0.2216, 0.9077], ["C", "2i", 0.4502, 1.0004, 0.2091], ["H", "2i", 0.0845, 0.1407, 0.2842], ["H", "2i", 0.1015, 0.1067, 0.8332], ["H", "2i", 0.1248, 0.8714, 0.6256], ["H", "2i", 0.1317, 0.3498, 0.2099], ["H", "2i", 0.159, 0.8061, 0.1287], ["H", "2i", 0.1854, 0.5485, 0.1773], ["H", "2i", 0.2431, 0.0648, 0.4981], ["H", "2i", 0.2863, 0.6763, 0.6155], ["H", "2i", 0.2066, 0.0368, 0.1026], ["H", "2i", 0.3476, 0.1871, 0.2989], ["H", "2i", 0.3532, 0.8632, 0.9544], ["H", "2i", 0.4246, 0.8867, 0.5304], ["H", "2i", 0.3639, 0.1741, 0.129], ["H", "2i", 0.4661, 0.3169, 1.0134], ["N", "2i", 0.0189, 0.4187, 0.7779], ["I", "2i", 0.4569, 0.4496, 0.6391]], "relaxed_in": "r²SCAN+rVV10", "starting_structure": "a measured one from the Crystallography Open Database"}, "ground_state": {"method": "r²SCAN+rVV10", "program": "dft", "energy_above_hull_meV_per_atom": 210, "magnetic_order": "none"}, "notes_on_the_results": {"notes": ["The conduction band comes within 0.02 eV of its bottom at the zone-boundary point k = (0, 0.5, 0) too.", "Electrons, whose edge lies at a point near k = (0.25, 0.45, −0.04): 4.68 mₑ at 10° from c, 15.1 at 18° from the normal to the ac plane and 60 normal to the bc plane, with a harmonic mean of 10.1. Their band comes within 0.02 eV of that edge at the zone-boundary point k = (0, 0.5, 0), where the gap counts as direct. Their density-of-states mass, with all bands and valleys, is 8.43 mₑ. At the edge's own wavevector, the next band lies 0.30 eV higher. Among the states within 0.1 eV of the edge, that vertical distance falls to about 0.11 eV.", "Holes, whose edge lies at the zone-boundary point k = (0, 0.5, 0): 2.30 mₑ along c, 11.5 at 14° from the normal to the bc plane and 190 normal to the ac plane, with a harmonic mean of 5.69. Their density-of-states mass, with all bands and valleys, is 6.48 mₑ. At the edge's own wavevector, the next band lies 0.42 eV lower. Among the states within 0.1 eV of the edge, that vertical distance falls to about 0.18 eV."], "on_the_method": {"known_error": "We have no test on crystals of molecules or on bands as narrow as its electrons' and holes', whose masses depend strongly on the functional, and whose real carriers often hop as small polarons."}}, "run_times": {"this_property": ["r²SCAN+rVV10 single point with band energies, 6 runs (70 atoms, 18 k-points): from 12 s (bands at 1 k-point) to 82 s (bands at 320 k-points) on 16 vCPUs, summing to 4.7 min.", "BoltzTraP2, band interpolation and Boltzmann transport (70 atoms, 4 bands, 364 irreducible k-points): 3 s on 4 vCPUs (Intel Xeon).", "Together these used 75 vCPU-minutes."]}}